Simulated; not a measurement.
{"formula": "Cs3Pb2I2Cl5", "space_group": "I4/mmm", "property": "electric field gradients and quadrupole couplings", "method": {"name": "r²SCAN+rVV10", "program": "dft", "known_error": "In our tests on 74 crystals, 83 quadrupole couplings of various elements lay typically 10% from the measured ones, and within 25% four times in five, though small ones can be far off."}, "notes": ["The gradients are for atoms at rest. Vzz is the tensor's principal value of largest size. A coupling is the size of eQVzz/h, for the isotope's tabulated quadrupole moment Q (Stone, IAEA, INDC(NDS)-0833, 2021). A site's number counts its element's sites in the structure's order.", "Spin–orbit coupling is left out, which can move the gradients at and beside Pb and I. In our tests it moved some heavy elements' by next to nothing, and Bi's in Bi₂Se₃ by over half.", "We haven't compared a gradient at Pb with measurement, so the known error doesn't cover it.", "The remaining notes are on the crystal's structure and ground state.", "Without spin–orbit coupling, the gap in r²SCAN+rVV10 of a halide of Tl or Pb is typically about 10% too narrow.", "With spin–orbit coupling a gap in r²SCAN+rVV10 is usually too narrow, so it needn't be nearer the real one than the gap without."], "values": {"sites": {"Cs1": {"Vzz_1e21_V_per_m2": 1.1, "asymmetry": 0.0, "isotope": "133Cs", "quadrupole_coupling_size_MHz": 0.092, "highest_NQR_line_MHz": 0.02}, "Cs2": {"Vzz_1e21_V_per_m2": -0.77, "asymmetry": 0.0, "isotope": "133Cs", "quadrupole_coupling_size_MHz": 0.064, "highest_NQR_line_MHz": 0.014}, "Pb": {"Vzz_1e21_V_per_m2": -9.01, "asymmetry": 0.0}, "I": {"Vzz_1e21_V_per_m2": 15.0, "asymmetry": 0.0, "isotope": "127I", "quadrupole_coupling_size_MHz": 250, "highest_NQR_line_MHz": 75.1}, "Cl1": {"Vzz_1e21_V_per_m2": 8.64, "asymmetry": 0.0, "Vzz_axis": "along c (towards a neighbouring Pb)", "isotope": "35Cl", "quadrupole_coupling_size_MHz": 17.1, "highest_NQR_line_MHz": 8.53}, "Cl2": {"Vzz_1e21_V_per_m2": 7.82, "asymmetry": 0.15, "Vzz_axis": "at right angles to c (towards a neighbouring Pb)", "isotope": "35Cl", "quadrupole_coupling_size_MHz": 15.4, "highest_NQR_line_MHz": 7.75}}}, "structure": {"cell": {"a": 5.627, "c": 29.849}, "sites": [["Cs", "2a", 0, 0, 0], ["Cs", "4e", 0, 0, 0.1709], ["Pb", "4e", 0, 0, 0.4052], ["I", "4e", 0, 0, 0.2987], ["Cl", "2b", 0, 0, 0.5], ["Cl", "8g", 0, 0.5, 0.0888]], "relaxed_in": "r²SCAN+rVV10", "starting_structure": "a calculated one from the Alexandria database"}, "ground_state": {"method": "r²SCAN+rVV10", "program": "dft", "energy_above_hull_meV_per_atom": 7, "magnetic_order": "none"}, "notes_on_the_results": {"notes": ["By Löwdin's projections, Cl1's p orbital along the axis of Vzz holds 1.70 electrons, and the two across it 1.90 each on average; Cl2's p orbital along the axis of Vzz holds 1.70 electrons, and the two across it 1.88 each on average. These counts move charge from anions to cations, so they compare only between sites with like neighbours, and to about 0.03 electron. In our tests an imbalance of under 0.2 electron followed the gradient poorly."]}, "run_times": {"this_property": ["r²SCAN+rVV10 single point with electric field gradients (12 atoms, 100 k-points): 39 s on 4 vCPUs (Intel Xeon).", "r²SCAN+rVV10 single point (12 atoms, 100 k-points): 44 s on 4 vCPUs (Intel Xeon).", "Together these used 5.5 vCPU-minutes."]}}